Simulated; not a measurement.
{"formula": "RuAl12", "space_group": "Im-3", "property": "relaxed structure and formation energy", "method": {"name": "r²SCAN", "program": "dft", "known_error": "On alloys and other crystals with few anions or none in our tests, it missed measured formation enthalpies by 0.05 eV per atom and volumes by 1.5% on average. Its competing phases and elements may have used one too. Put on one zero, their energies agreed within 0.13 meV per atom in nine of ten, but about one magnetic run in fifty ended in another state."}, "notes": ["A learned potential took the relaxation's first steps, and DFT finished it. No distortion of lower symmetry was looked for, except any that an order of spins or orbitals brings, so the crystal may be unstable against one.", "The hull is built from a list of measured and predicted phases of these elements, in the same method. Most of those were relaxed by a learned potential and then loosely by DFT, which in a few left the potential's cell as it was.", "In our tests the cohesive energies of 22 transition metals missed by 0.4 eV per atom on average, and a compound carries its elements' errors in proportion.", "The states at the Fermi level are averaged over about 0.1 eV.", "The formation energy is relative to hcp Ru and fcc Al."], "values": {"formation_energy_eV_per_atom": -0.181, "energy_above_hull_meV_per_atom": 5, "cohesive_energy_eV_per_atom": 3.98, "band_gap_eV": 0.0, "states_at_fermi_level_per_eV_per_atom": 0.26, "unenhanced_sommerfeld_coefficient_mJ_per_K2_per_mol_of_atoms": 0.61, "density_g_per_cm3": 3.39, "volume_Å3_per_atom": 16.0, "magnetic_order": "none", "dimensions_of_bonding": 3, "is_polar": false, "nearest_neighbours_Å": {"Ru–Al": 2.69}, "neighbours": {"Ru": "12 Al at 2.69 Å [icosahedron]", "Al": "1 Ru at 2.69 Å and 10 Al (4 at 2.73, 5 at 2.83 and 1 at 2.88 Å)"}, "lowest_mixture_of_other_formulas": [{"formula": "RuAl6", "space_group": "Cmcm", "share_of_atoms": 0.538, "formation_energy_eV_per_atom": -0.346, "structure_is_from": "the Materials Project"}, {"formula": "Al", "share_of_atoms": 0.462}], "energy_above_that_mixture_meV_per_atom": 5}, "structure": {"cell": {"a": 7.465}, "sites": [["Ru", "2a", 0, 0, 0], ["Al", "24g", 0, 0.1896, 0.307]], "relaxed_in": "r²SCAN", "before_relaxation": {"source": "a calculated one from the Alexandria database", "space_group": "Im-3", "cell": {"a": 7.522}, "sites": [["Ru", "2a", 0, 0, 0], ["Al", "24g", 0, 0.1898, 0.307]]}}, "notes_on_the_results": {"notes": ["Learned potentials relaxed some other structures of this formula and put them higher, and DFT didn't calculate them. The nearest is in space group P-43m, and is estimated to lie about 120 meV per atom higher.", "The relaxed crystal is itself among the listed phases, one built by analogy with a form of TcAl₁₂.", "No moments survive from a start with parallel spins."]}, "run_times": {"relaxation_and_ground_state": ["The learned potential PET-MAD, first guess at the structure, which DFT may not use (13 atoms): 10 s on 4 vCPUs (Intel Xeon).", "r²SCAN single point, 4 runs (13 atoms): from 7 s (6×6×6 k-mesh, light settings) to 8 s (6×6×6 k-mesh, spin-polarised, light settings) on 4 vCPUs (Intel Xeon), summing to 31 s.", "r²SCAN relaxation (13 atoms, 6×6×6 k-mesh, 5 steps): 7 s on 4 vCPUs (Intel Xeon Platinum 8488C).", "r²SCAN single point with band energies (13 atoms, 6×6×6 k-mesh, bands at 64 k-points): 7 s on 4 vCPUs (AMD EPYC 9R45).", "Together these used 3.7 vCPU-minutes."]}}